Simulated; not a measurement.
{"formula": "BaZrO3", "space_group": "I4/mcm", "property": "doping limits", "method": {"name": "r²SCAN supercells of the charged native defects, at one k-point, corrected for their size, and set against HSE06's band edges", "program": "VASP 6.6.1, with our DFT code for the band edges and the permittivity, and pydefect 0.10.1 for the correction", "known_error": "Where two crystals' limits differed by 0.75 eV or more, the one with the lower value had reached the higher measured carrier density in 26 of 26 p-type pairs, mostly against three oxides, and 36 of 47 n-type ones, and in wide gaps the limits can be too hopeful by 0.7 eV or more."}, "notes": ["The limits are from vacancies of Ba, Zr and O; interstitial Ba, Zr and O; the antisites O on Ba, O on Zr, Ba on O, Zr on O, Zr on Ba and Ba on Zr. Net charges are in brackets, with any spin. With its electrons paired, each is taken at its usual charges, or, if it has none, at growing charges of both signs, up to one that is too great for it, and beyond 4 only as far as its ions' full charges lead. Unpaired electrons are tried where one of those states has a level for them. A listed state needn't be the defect's stable one anywhere in the gap, and at a high charge may include carriers that the host traps beside it. The supercell has 60 atoms, and its images lie 10.3 Å apart. There, at one mean-value k-point, away from Γ, VASP relaxed 79 defect structures with PBEsol, and then, with r²SCAN, each defect's best at each charge that it held. A relaxation stops, often at its first step in the second functional, once it is predicted to gain under 4 meV more in the first or 8 meV in the second, and that gain is counted. One that runs out of steps may have up to 50 meV left. The size correction (after Kumagai and Oba) uses a static permittivity of 53.", "A limit is the Fermi level at which the first of these native defects costs nothing, and says nothing of whether a dopant dissolves or is shallow.", "Aligned by the mean electrostatic potential, HSE06's valence-band top lies 0.72 eV below r²SCAN's, and its conduction-band bottom 0.28 eV above r²SCAN's, whose gap is 3.69 eV with the supercell's settings. HSE06 can make a gap this wide too narrow, and both limits too hopeful. In our tests the limits were up to 0.7 eV too hopeful in main-group oxides and nitrides, and the gaps fell shortest in salts, while those of titanates and a tantalate were about right. The chemical potentials are bounded by the crystal's competing phases, calculated in our DFT code with r²SCAN at 0 K, and by O₂ at 1000 K and 1 bar, with free energies from CODATA and the NIST-JANAF tables. Any lower form of its own formula is ignored.", "The remaining notes are on the crystal's structure and ground state.", "The gap in r²SCAN is typically 20 to 30% too narrow, by our tests."], "values": {"host_band_gap_eV": 4.7, "p_type_limit_above_valence_band_eV": 0.86, "n_type_limit_below_conduction_band_eV": -0.65, "growth_for_these_limits": "the best for each doping"}, "structure": {"cell": {"a": 5.946, "c": 8.412}, "sites": [["Ba", "4b", 0, 0.5, 0.25], ["Zr", "4c", 0, 0, 0], ["O", "4a", 0, 0, 0.25], ["O", "8h", 0.2429, 0.7429, 0]], "relaxed_in": "r²SCAN", "starting_structure": "a calculated one from the Materials Project"}, "ground_state": {"method": "r²SCAN", "program": "our DFT code", "energy_above_hull_meV_per_atom": 0, "magnetic_order": "none"}, "notes_on_the_results": {"notes": ["p-type limit: 0.86 eV, counted from the valence-band top into the gap. With the Fermi level there, the O vacancy (2+) costs nothing. This is in the growth that favours p-type doping most, with chemical potentials, counted from the elements at 0 K, of −4.62 eV for Ba, −10.06 eV for Zr and −1.10 eV for O, in equilibrium with O₂ gas at 1000 K and 1 bar and solid Ba₄Zr₃O₁₀ from Alexandria.", "In that growth, with the Fermi level at the valence-band top, the formation energies, in the order in which the donors would pin it, are −1.71 eV for the O vacancy (2+), 0.77 eV for Zr on O (6+), 1.52 eV for interstitial Zr (4+), 1.71 eV for Ba on O (4+), 0.89 eV for Zr on Ba (2+), 3.49 eV for Zr on O (5+, spin 1/2), 6.56 eV for Zr on O (4+), 1.66 eV for the O vacancy (+, spin 1/2), 5.27 eV for interstitial Zr (3+, spin 1/2), 5.85 eV for Ba on O (3+, spin 1/2), 4.99 eV for interstitial Ba (2+), 10.24 eV for Zr on O (3+, spin 1/2), 4.90 eV for Zr on Ba (+, spin 1/2), 10.11 eV for Ba on O (2+), 6.74 eV for O on Zr (+, spin 1/2), 14.07 eV for Zr on O (2+, spin 1) and 18.29 eV for Zr on O (+, spin 1/2). Around the O vacancy (2+), its 2 nearest Zr (at first 2.10 Å away) move about 0.2 Å outwards.", "n-type limit: −0.65 eV, counted from the conduction-band bottom into the gap, and so inside the band. Only with the Fermi level there would the Ba vacancy (2−) cost nothing. In a gap this wide, the error in that edge leaves it open whether n-type doping is hindered. This is in the growth that favours n-type doping most, with chemical potentials, counted from the elements at 0 K, of 0.00 eV for Ba, −0.03 eV for Zr and −5.98 eV for O, in equilibrium with elemental Ba and solid Zr₃O from the Materials Project.", "In that growth, with the Fermi level at the conduction-band bottom, the formation energies, in the order in which the acceptors would pin it, are 1.29 eV for the Ba vacancy (2−), 2.90 eV for the Zr vacancy (4−), 4.08 eV for O on Ba (4−), 2.60 eV for interstitial O (2−), 3.98 eV for Ba on Zr (2−), 6.23 eV for O on Ba (3−, spin 1/2), 6.81 eV for the Zr vacancy (3−, spin 1/2), 9.94 eV for O on Zr (4−), 10.40 eV for Zr on O (4−), 10.84 eV for Ba on O (4−), 9.86 eV for Zr on O (3−, spin 1/2), 6.86 eV for Zr on O (2−), 10.38 eV for Ba on O (3−, spin 1/2), 8.05 eV for O on Ba (2−), 13.09 eV for O on Zr (3−, spin 1/2), 4.93 eV for interstitial O (−, spin 1/2), 10.37 eV for Ba on O (2−), 7.03 eV for Zr on O (−, spin 1/2), 16.07 eV for O on Zr (2−), 8.38 eV for Ba on Zr (−, spin 1/2), 9.94 eV for Ba on O (−, spin 1/2) and 18.86 eV for O on Zr (−, spin 1/2). Where a defect costs more at a greater charge, by these energies it never takes that charge with the Fermi level in the gap. For O on Zr (6−) there is only a rough estimate from PBEsol, by which it would pin the Fermi level later. Around the Ba vacancy (2−), its 12 nearest O (at first 2.93 to 3.02 Å away) move about 0.1 Å outwards.", "Interstitial Ba (3+), O on Ba (2+), O on Ba (+) and O on Zr (2+) are left out, since each doesn't hold that charge here, and takes electrons from the valence band or from distant atoms. Whether a defect holds a charge was tested only in PBEsol or r²SCAN, so a state that is left out might be held with the Fermi level between r²SCAN's band edge and HSE06's. A hole or an electron in a wide orbital that is made of a band's own states is taken to move with that band's edge from r²SCAN to HSE06. The formation energies above include that change, which is 0.57 eV for Ba on O (2−), 0.57 eV for Ba on O (4−), 0.28 eV for Ba on O (−, spin 1/2), 0.28 eV for Ba on O (3−, spin 1/2) and 0.72 eV for Ba on Zr (−, spin 1/2)."]}, "run_times": {"this_property": ["Our DFT code, r²SCAN single point, 2 runs (10 atoms): 7 s (75 k-points) and 11 s (245 k-points) on 4 vCPUs (AMD EPYC).", "Our DFT code, HSE06 single point (10 atoms, 75 k-points): 12 s on 16 vCPUs (AMD EPYC).", "Our DFT code, r²SCAN single point with band energies (10 atoms, 5×5×5 k-mesh, bands at 4 k-points): 5 s on 4 vCPUs (AMD EPYC).", "Our DFT code, r²SCAN DFPT Γ-point phonons, permittivity and Born charges with their ground state (10 atoms, 75 k-points, further k-points of its own for the field's response): 11 s on 16 vCPUs (AMD EPYC).", "pydefect, finite-size charge corrections, 119 runs: 1 to 3 s each on 4 vCPUs, summing to 4.8 min.", "Its runs, timed or not, include those on the perfect crystal, and any on an element, but not those behind its hull of competing phases."]}}